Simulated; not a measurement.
{"formula": "HfZr2CoRh2Al3", "space_group": "Amm2", "property": "electric field gradients and quadrupole couplings", "method": {"name": "r²SCAN", "program": "dft", "known_error": "In our tests on 74 crystals, none a known magnet or with a U, 83 quadrupole couplings lay typically 10% from the measured ones, but small ones can be far off, and in four salts with nearly degenerate d orbitals Fe's Mössbauer splittings were mostly 1.6 to 3 times too large."}, "notes": ["The gradients are for atoms at rest. Vzz is the tensor's principal value of largest size. A coupling is the size of eQVzz/h, for the isotope's tabulated quadrupole moment Q (Stone, IAEA, INDC(NDS)-0833, 2021). A site's number counts its element's sites in the structure's order.", "Spin–orbit coupling is left out, which can move the gradients at and beside Hf. In our tests it moved some heavy elements' by next to nothing, and Bi's in Bi₂Se₃ by over half.", "The gradients are those of the magnetic state, whose order, uneven filling of the orbitals or slight distortion can give a site a gradient or an asymmetry that the structure's symmetry forbids. Where it makes a site's atoms differ, the largest is given. An NQR line leaves out the hyperfine field of that order, which would split it.", "The remaining notes are on the crystal's structure and ground state.", "r²SCAN puts the magnetic metals Cr, Fe and Co too low in energy beside many of their compounds, so one that has been made can seem unstable, most of all where that element is among its competing phases."], "caution": "Some of these results are doubtful; see the notes after them.", "values": {"sites": {"Hf": {"Vzz_1e21_V_per_m2": 8.92, "asymmetry": 0.19, "isotope": "177Hf", "quadrupole_coupling_size_MHz": 727, "highest_NQR_line_MHz": 155}, "Zr": {"Vzz_1e21_V_per_m2": 3.15, "asymmetry": 0.19, "isotope": "91Zr", "quadrupole_coupling_size_MHz": 13.4, "highest_NQR_line_MHz": 3.99}, "Co": {"Vzz_1e21_V_per_m2": 5.2, "asymmetry": 0.18, "isotope": "59Co", "quadrupole_coupling_size_MHz": 52.8, "highest_NQR_line_MHz": 11.3}, "Rh": {"Vzz_1e21_V_per_m2": 15.9, "asymmetry": 0.05}, "Al1": {"Vzz_1e21_V_per_m2": 0.71, "asymmetry": 0.04, "Vzz_axis": "along a", "isotope": "27Al", "quadrupole_coupling_size_MHz": 2.52, "highest_NQR_line_MHz": 0.757}, "Al2": {"Vzz_1e21_V_per_m2": 0.51, "asymmetry": 0.4, "Vzz_axis": "along a", "isotope": "27Al", "quadrupole_coupling_size_MHz": 1.8, "highest_NQR_line_MHz": 0.524}}}, "structure": {"cell": {"a": 3.452, "b": 12.181, "c": 7.074}, "sites": [["Hf", "2a", 0, 0, 0], ["Zr", "4d", 0, 0.202, 0.3967], ["Co", "2a", 0, 0, 0.5995], ["Rh", "4e", 0.5, 0.1651, 0.0977], ["Al", "2b", 0.5, 0, 0.352], ["Al", "4e", 0.5, 0.1226, 0.7219]], "relaxed_in": "r²SCAN", "starting_structure": "a calculated one from the Open Quantum Materials Database"}, "ground_state": {"method": "r²SCAN", "program": "dft", "energy_above_hull_meV_per_atom": 31, "magnetic_order": "antiferromagnetic"}, "notes_on_the_results": {"notes": ["By Löwdin's projections, Al1's p orbital along the axis of Vzz holds 0.79 electrons, and the two across it 0.83 each on average; Al2's p orbital along the axis of Vzz holds 0.80 electrons, and the two across it 0.83 each on average. These counts move charge from anions to cations, so they compare only between sites with like neighbours, and to about 0.03 electron. In our tests an imbalance of under 0.2 electron followed the gradient poorly.", "At Hf, Zr, Co and Rh, a coarser mesh of k-points may change the gradient by up to a quarter, or by 0.04 × 10²¹ V/m² where it is small.", "The remaining notes are on the crystal's structure and ground state.", "DFT often gives a metal weak moments that the real one lacks, so this one's may not be real."]}, "run_times": {"this_property": ["r²SCAN single point with electric field gradients, 2 runs (18 atoms, spin-polarised): 69 s (300 k-points) and 2.5 min (9×9×9 k-mesh) on 16 vCPUs (AMD EPYC).", "r²SCAN single point (18 atoms, 300 k-points, spin-polarised): 78 s on 16 vCPUs (AMD EPYC).", "Together these used 78 vCPU-minutes."]}}